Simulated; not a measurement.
{"formula": "Li7O2Br3", "space_group": "I4/mmm", "property": "dielectric response", "method": {"name": "r²SCAN perturbation theory, at 0 K", "program": "dft", "known_error": "In our tests against measurements, in r²SCAN, electronic permittivities of main-group and closed-shell compounds were typically 4% too high (65 crystals), and static ones under 20 were 4% off (85, mostly measured at room temperature)."}, "notes": ["The indices and the reflectance, at normal incidence, hold well below the gap and above the vibrations, and the polarisability is by Clausius and Mossotti's relation.", "Tensors have x along a and y in the plane of a and b, and a Born tensor is that of the atom at its site's listed position, with a row for each direction of the field. An element's sites are numbered in the structure's order.", "The listed frequencies are harmonic, at Γ and transverse, with each degenerate set given once. Stability away from Γ wasn't calculated.", "The remaining notes are on the crystal's structure and ground state.", "The gap in r²SCAN is typically 20 to 30% too narrow, by our tests."], "structure": {"cell": {"a": 3.931, "c": 21.619}, "sites": [["Li", "2a", 0, 0, 0], ["Li", "4e", 0, 0, 0.1785], ["Li", "8g", 0, 0.5, 0.0923], ["O", "4e", 0, 0, 0.0912], ["Br", "2b", 0, 0, 0.5], ["Br", "4e", 0, 0, 0.3119]], "relaxed_in": "r²SCAN", "starting_structure": "a calculated one from the Materials Project"}, "values": {"static_permittivity": 12.2, "electronic_permittivity": 3.27, "ionic_permittivity": 8.95, "refractive_index": 1.81, "principal_refractive_indices": [1.809, 1.809, 1.809], "birefringence": 0.0, "reflectance_below_the_gap": 0.083, "electronic_polarisability_Å3_per_formula_unit": 17.2, "static_permittivity_tensor": [[12.7, 0, 0], [0, 12.7, 0], [0, 0, 11.2]], "electronic_permittivity_tensor": [[3.27, 0, 0], [0, 3.27, 0], [0, 0, 3.27]], "born_charges_e": [{"site": "Li1", "mean": 1.12, "tensor": [[1.2, 0, 0], [0, 1.2, 0], [0, 0, 0.97]]}, {"site": "Li2", "mean": 1.17, "tensor": [[1.22, 0, 0], [0, 1.22, 0], [0, 0, 1.08]]}, {"site": "Li3", "mean": 1.12, "tensor": [[1.18, 0, 0], [0, 0.98, 0], [0, 0, 1.2]]}, {"site": "O", "mean": -2.14, "tensor": [[-2.14, 0, 0], [0, -2.14, 0], [0, 0, -2.15]]}, {"site": "Br1", "mean": -1.2, "tensor": [[-1.2, 0, 0], [0, -1.2, 0], [0, 0, -1.19]]}, {"site": "Br2", "mean": -1.24, "tensor": [[-1.24, 0, 0], [0, -1.24, 0], [0, 0, -1.22]]}], "infrared_active_frequencies_cm-1": [84, 104, 152, 153, 223, 268, 370, 426, 457, 484, 490], "permittivity_that_each_adds": [0.53, 0.59, 3.73, 1.34, 0.16, 0.0, 1.64, 0.27, 0.03, 0.25, 0.4], "other_optical_frequencies_cm-1": [76, 101, 155, 223, 226, 255, 268, 366, 428, 483, 597], "highest_polar_longitudinal_frequency_cm-1": 615}, "ground_state": {"method": "r²SCAN", "program": "dft", "energy_above_hull_meV_per_atom": 23, "magnetic_order": "none"}, "notes_on_the_results": {"notes": ["Of the 8.95 that the ions add to the mean permittivity, 3.73 comes from the vibration at 152 cm⁻¹ (kinetic energy 55% Li, 29% Br and 16% O), 1.64 from that at 370 cm⁻¹ (54% O and 46% Li) and 1.34 from that at 153 cm⁻¹ (46% Li, 36% Br and 17% O). The lowest vibration that adds 0.1 or more is at 84 cm⁻¹ (95% Br), and adds 0.53. The polar vibrations' mean frequency, weighted by what each adds and taken over inverse squares, is 156 cm⁻¹.", "The lowest optical vibration's kinetic energy is 91% Br, and the highest one's 55% O and 45% Li.", "The structure's symmetry forbids piezoelectricity."]}, "run_times": {"this_property": ["r²SCAN DFPT Γ-point phonons, permittivity and Born charges with their ground state (12 atoms, 64 k-points, further k-points of its own for the field's response): 15 s on 16 vCPUs (AMD EPYC)."]}}